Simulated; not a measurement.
{"formula": "AlTa(PO4)2(SO4)", "space_group": "Cc", "property": "refractive index and optical absorption", "method": {"name": "r²SCAN by independent particles, moved to HSE06's gap, without excitons, local fields, phonons or spin–orbit coupling", "program": "dft", "known_error": "In our tests on 54 crystals with direct gaps over 1.2 eV, it missed the refractive index measured below the gap by 3% on average, while Abbe numbers were about a quarter too high, and absorption near the edge was often only half the measured."}, "notes": ["The onsets share the error of HSE06's gap. In our tests on 35 oxides of early transition metals to which it gave over 4 eV, HSE06's gap was always wider than the measured one, mostly an edge of absorption, by 1.0 eV on average.", "Coordinates of k are in the reciprocal axes of the conventional cell.", "The remaining notes are on the crystal's structure and ground state.", "In a wide-gap oxide of Ti, V, Nb, Ta, Mo or W, the gap in r²SCAN is typically 0 to 15% below the measured edge of absorption, by our tests."], "values": {"refractive_index_at_long_wavelengths": 1.67, "electronic_permittivity": 2.78, "refractive_index_at_589_nm": 1.69, "refractive_index_at_589_nm_by_polarisation": {"at 4° from c": 1.67, "along b": 1.69, "nearly perpendicular to the bc plane": 1.71}, "birefringence_at_long_wavelengths": 0.033, "birefringence_at_589_nm": 0.037, "abbe_number": 41, "onset_of_direct_absorption_at_1_per_μm_eV": 5.33, "onset_above_band_gap_eV": 0.16, "onset_of_direct_absorption_at_10_per_μm_eV": 5.57, "direct_absorption_at_589_nm_per_μm": 0, "efficiency_of_an_ideal_solar_cell_0.5_μm_thick_by_direct_absorption_percent": 0.0}, "structure": {"cell": {"a": 14.701, "b": 8.468, "c": 8.758, "beta": 124.3}, "sites": [["Al", "4a", -0.003, 0.2479, -0.0013], ["Ta", "4a", 0.217, 0.2587, 0.6467], ["P", "4a", 0.0934, 0.4697, 0.8118], ["P", "4a", 0.4675, 0.4091, 0.8063], ["S", "4a", 0.254, 0.1159, 0.3194], ["O", "4a", 0.0311, 0.3689, 0.8616], ["O", "4a", 0.024, 0.424, 0.1493], ["O", "4a", 0.0717, 0.1712, 0.4741], ["O", "4a", 0.1518, 0.1801, 0.1647], ["O", "4a", 0.1682, 0.3623, 0.7792], ["O", "4a", 0.1822, 0.4319, 0.483], ["O", "4a", 0.2638, 0.1329, 0.4963], ["O", "4a", 0.258, 0.0588, 0.798], ["O", "4a", 0.346, 0.1889, 0.3283], ["O", "4a", 0.3685, 0.3284, 0.7974], ["O", "4a", 0.4696, 0.4182, 0.3427], ["O", "4a", 0.4596, 0.3739, 0.631]], "relaxed_in": "r²SCAN", "starting_structure": "a calculated one from the Materials Project"}, "ground_state": {"method": "r²SCAN", "program": "dft", "energy_above_hull_meV_per_atom": 25, "magnetic_order": "none"}, "notes_on_the_results": {"notes": ["Every transition is moved up by 1.17 eV, which makes the least direct gap 5.17 eV, as in HSE06. That is also its band gap.", "The transition across r²SCAN's least direct gap, at the zone-boundary point k = (1, 0, 0), is weak: its Kane energy 2|p|²/m is 0.07 eV, as a mean over polarisations. The first transition at that point whose mean Kane energy is 1 eV or more lies 1.82 eV higher.", "Some polarisation reaches 1 per μm at 5.17 eV, and at 5.45 eV all of them do, a spread of 0.28 eV. The first polarisation lies at 16° from c and the last at 58° from a, 82° apart.", "Up to 12 eV, the mean ε₂, smoothed, has peaks of 2.6 at 6.2 eV and 1.3 at 7.7 eV."]}, "run_times": {"this_property": ["HSE06 single point with band energies (34 atoms, 16 k-points, bands at 3 k-points): 55 s on 16 vCPUs (AMD EPYC).", "r²SCAN single point with independent-particle optics, 2 runs (34 atoms, 48 k-points): 47 s (1 k-point for the optics, 68 empty bands) and 7.5 min (108 empty bands) on 16 vCPUs (AMD EPYC).", "Together these used 2.5 vCPU-hours."]}}